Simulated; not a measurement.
{"formula": "Mn2FeAl", "space_group": "Pmmm", "property": "magnetic moments under pressure", "method": {"name": "r²SCAN, from cells of slightly less and more volume with the shape and atoms relaxed, at 0 K", "program": "dft", "known_error": "In our tests of r²SCAN on three strongly magnetic metals, the net moment's fall with pressure was within 12% of the measured one in two of them, but three times too small in YFe₂, and in 29 crystals whose d ln m/d ln V was 1 or more, another meta-GGA found no magnetic order in half, and typically differed by a factor of two in the rest."}, "notes": ["r²SCAN can give V, Cr or Mn moments that are too large, or that the real metal lacks, and may then make it far too soft. In one test, on ten metals in which a third or more of the atoms were of those elements and had at least 1 μB, three bulk moduli were 24 to 43% below the measured ones, and the rest within 18%.", "The remaining notes are on the crystal's structure and ground state.", "r²SCAN puts the magnetic metals Cr, Fe and Co too low in energy beside many of their compounds, so one that has been made can seem unstable, most of all where that element is among its competing phases.", "r²SCAN can give a metal moments that are too large, or that the real one lacks, and can choose the wrong order.", "r²SCAN's large moments on Mn made several metals' volumes over 5% too large in our tests."], "caution": "The crystal's structure or ground state is in some doubt; see the notes after the results.", "values": {"log_moment_slope_with_log_volume": 0.96, "hydrostatic_bulk_modulus_GPa": 95.4}, "structure": {"cell": {"a": 3.786, "b": 3.852, "c": 3.643}, "sites": [["Mn", "1a", 0, 0, 0], ["Mn", "1f", 0.5, 0.5, 0], ["Fe", "1d", 0.5, 0, 0.5], ["Al", "1g", 0, 0.5, 0.5]], "relaxed_in": "r²SCAN", "starting_structure": "a calculated one from the Alexandria database"}, "ground_state": {"method": "r²SCAN", "program": "dft", "energy_above_hull_meV_per_atom": 29, "magnetic_order": "antiferromagnetic"}, "notes_on_the_results": {"notes": ["With 2% less and more volume (steps of 0.02 in ln V), and the shape and atoms relaxed, in the same magnetic order, the pressure changes by +2.03 and −1.79 GPa, which is a bulk modulus of 95.4 GPa. Each 1% of volume changes a by 0.17%, b by 0.30% and c by 0.52%.", "The integral of the spin density's size, which is 2.49 μB per atom, changes by −1.92% when squeezed and by +1.92% when stretched, so d ln m/d ln V is 0.96.", "The remaining notes are on the crystal's structure and ground state.", "The crystal's relaxation moved far from the starting structure.", "The crystal's structure is within 0.1 Å of space group P4/mmm.", "In its magnetic order, a distortion shifts atoms by up to 0.07 Å, which is averaged out in the structure that is given."]}, "run_times": {"this_property": ["r²SCAN relaxation in a fixed cell, 6 runs (8 atoms, 880 k-points, spin-polarised): from 9 s (1 step) to 95 s (4 steps) on 16 vCPUs, summing to 3.1 min."]}}